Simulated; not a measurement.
{"formula": "CsLiReBr6", "space_group": "P-31c", "property": "electric field gradients and quadrupole couplings", "method": {"name": "r²SCAN+rVV10", "program": "dft", "known_error": "In our tests on 74 crystals, none a known magnet or with a U, 83 quadrupole couplings lay typically 10% from the measured ones, but small ones can be far off, and in four salts with nearly degenerate d orbitals Fe's Mössbauer splittings were mostly 1.6 to 3 times too large."}, "notes": ["The gradients are for atoms at rest. Vzz is the tensor's principal value of largest size. A coupling is the size of eQVzz/h, for the isotope's tabulated quadrupole moment Q (Stone, IAEA, INDC(NDS)-0833, 2021). The gradients are calculated with harder PAW data than usual, which can change the gradients at elements other than Re by about a tenth.", "Spin–orbit coupling is left out, which can move the gradients at and beside Re. In our tests it moved some heavy elements' by next to nothing, and Bi's in Bi₂Se₃ by over half.", "The gradients are those of the magnetic state, whose order, uneven filling of the orbitals or slight distortion can give a site a gradient or an asymmetry that the structure's symmetry forbids. Where it makes a site's atoms differ, the largest is given. An NQR line leaves out the hyperfine field of that order, which would split it.", "The remaining notes are on the crystal's structure and ground state.", "Without a U, the gap in r²SCAN+rVV10 of a compound with moments on an open d shell can be several times too narrow.", "With spin–orbit coupling a gap in r²SCAN+rVV10 is usually too narrow, so it needn't be nearer the real one than the gap without.", "The magnetic orders were compared without spin–orbit coupling, which is strong on Re, and can change which is lowest.", "r²SCAN+rVV10 can choose the wrong magnetic order, or give one to a crystal that really has none."], "caution": "The crystal's structure or ground state is in some doubt; see the notes after the results.", "structure": {"cell": {"a": 6.712, "c": 16.265}, "sites": [["Cs", "2b", 0, 0, 0], ["Li", "2c", "1/3", "2/3", 0.25], ["Re", "2d", "2/3", "1/3", 0.25], ["Br", "12i", 0.0192, 0.3696, 0.6604]], "relaxed_in": "r²SCAN+rVV10", "starting_structure": "a calculated one from the Alexandria database"}, "values": {"sites": {"Cs": {"Vzz_1e21_V_per_m2": -7.2, "asymmetry": 0.01, "isotope": "133Cs", "quadrupole_coupling_size_MHz": 0.597, "highest_NQR_line_MHz": 0.128}, "Li": {"Vzz_1e21_V_per_m2": 0.011, "asymmetry": 0.11, "isotope": "7Li", "quadrupole_coupling_size_MHz": 0.011, "highest_NQR_line_MHz": 0.005}, "Re": {"Vzz_1e21_V_per_m2": 0.2, "asymmetry": 0.65, "Vzz_axis": "at 22° to its shortest bond (to Br)", "isotope": "187Re", "quadrupole_coupling_size_MHz": 9.54, "highest_NQR_line_MHz": 2.67}, "Br": {"Vzz_1e21_V_per_m2": 33.0, "asymmetry": 0.16, "isotope": "79Br", "quadrupole_coupling_size_MHz": 246, "highest_NQR_line_MHz": 124}}}, "ground_state": {"method": "r²SCAN+rVV10", "program": "dft", "energy_above_hull_meV_per_atom": 80, "magnetic_order": "antiferromagnetic"}, "notes_on_the_results": {"notes": ["By Löwdin's projections, Re's d orbitals hold 5.39 electrons, and dxy + dx²−y² − (dxz + dyz)/2 − dz² is 0.00, with z along the axis of Vzz. These counts move charge from anions to cations, so they compare only between sites with like neighbours, and to about 0.03 electron. A positive imbalance makes Vzz more positive, but uneven p orbitals, which aren't counted, often outweigh it.", "The remaining notes are on the crystal's structure and ground state.", "The ground state's band edges weren't searched for again with spin–orbit coupling, so its gap with that may be too wide."]}, "run_times": {"this_property": ["r²SCAN+rVV10 single point with electric field gradients (36 atoms, 54 k-points, spin-polarised, 800 eV cutoff): 8.8 min on 32 vCPUs (Intel Xeon).", "r²SCAN+rVV10 single point (36 atoms, 54 k-points, spin-polarised): 4.3 min on 16 vCPUs (Intel Xeon).", "Together these used 5.8 vCPU-hours."]}}